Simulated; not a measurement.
{"formula": "LaAgTe2", "space_group": "P2/m", "property": "electric field gradients and quadrupole couplings", "method": {"name": "r²SCAN+rVV10", "program": "dft", "known_error": "In our tests on 74 crystals, 83 quadrupole couplings of various elements lay typically 10% from the measured ones, and within 25% four times in five, though small ones can be far off."}, "notes": ["The gradients are for atoms at rest. Vzz is the tensor's principal value of largest size. A coupling is the size of eQVzz/h, for the isotope's tabulated quadrupole moment Q (Stone, IAEA, INDC(NDS)-0833, 2021). A site's number counts its element's sites in the structure's order.", "Spin–orbit coupling is left out, which can move the gradients at and beside Te. In our tests it moved some heavy elements' by next to nothing, and Bi's in Bi₂Se₃ by over half.", "The remaining notes are on the crystal's structure and ground state.", "r²SCAN+rVV10 puts Cu's and Ag's filled d levels too high, so such a compound's gap is typically 0.6 to 1.1 eV too narrow, and can close.", "With spin–orbit coupling a gap in r²SCAN+rVV10 is usually too narrow, so it needn't be nearer the real one than the gap without."], "caution": "Some of these results are doubtful; see the notes after them.", "structure": {"cell": {"a": 7.242, "b": 4.625, "c": 7.984, "beta": 91.77}, "sites": [["Ag", "2m", 0.3612, 0, 0.3456], ["La", "1a", 0, 0, 0], ["La", "1f", 0, 0.5, 0.5], ["Te", "2m", 0.2483, 0, 0.6791], ["Te", "2n", 0.2538, 0.5, 0.1674]], "relaxed_in": "r²SCAN+rVV10", "starting_structure": "a calculated one, made by putting other elements into a structure from the Materials Project or the Crystallography Open Database and relaxing it with the learned potential PET-OMat"}, "values": {"sites": {"Ag": {"Vzz_1e21_V_per_m2": 1.35, "asymmetry": 0.21}, "La1": {"Vzz_1e21_V_per_m2": 2.22, "asymmetry": 0.67, "Vzz_axis": "at 72° to its shortest bond (to Te)", "isotope": "139La", "quadrupole_coupling_size_MHz": 11.0, "highest_NQR_line_MHz": 2.25}, "La2": {"Vzz_1e21_V_per_m2": 2.12, "asymmetry": 0.69, "Vzz_axis": "at 66° to its shortest bond (to Te)", "isotope": "139La", "quadrupole_coupling_size_MHz": 10.6, "highest_NQR_line_MHz": 2.15}, "Te1": {"Vzz_1e21_V_per_m2": 16.1, "asymmetry": 0.83}, "Te2": {"Vzz_1e21_V_per_m2": -14.7, "asymmetry": 0.91}}}, "ground_state": {"method": "r²SCAN+rVV10", "program": "dft", "energy_above_hull_meV_per_atom": 68, "magnetic_order": "none"}, "notes_on_the_results": {"notes": ["Where the asymmetry is near 1, Vzz's sign and axis say little.", "The remaining notes are on the crystal's structure and ground state.", "Another structure of this formula, one from Alexandria in space group P2_1/c, lies 62 meV per atom below the crystal."]}, "run_times": {"this_property": ["r²SCAN+rVV10 single point with electric field gradients (8 atoms, 144 k-points): 27 s on 4 vCPUs (AMD EPYC)."]}}